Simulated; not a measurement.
{"formula": "CaRhAs2", "space_group": "Pnma", "property": "plasma frequency and Fermi velocity", "method": {"name": "r²SCAN", "program": "The DFT code and BoltzTraP2 26.3.1", "known_error": "In our tests on 28 metals, its plasma frequencies missed the measured ones by 13% in the median and were mostly too high, most of all in the magnets Fe and FeSn, at 1.7 and 2.6 times the measured."}, "notes": ["BoltzTraP2 interpolated the bands from 819 irreducible k-points. The sums over the Fermi surface are at 300 K, without spin–orbit coupling. The plasma frequency is Drude's, unscreened. All electrons are taken to have one mean free path λ, which isn't calculated. Correlations that make electrons heavier are left out."], "values": {"plasma_frequency_eV": 3.01, "rms_fermi_velocity_1e5_m_per_s": 4.0, "resistivity_times_mean_free_path_1e-16_ohm_m2": 24.2, "lowest_plasma_frequency_eV": 1.24, "highest_plasma_frequency_eV": 3.7, "resistivity_times_mean_free_path_along_best_axis_1e-16_ohm_m2": 15.7, "resistivity_times_mean_free_path_along_worst_axis_1e-16_ohm_m2": 124}, "structure": {"cell": {"a": 20.088, "b": 3.965, "c": 4.071}, "sites": [["Ca", "4c", 0.115, 0.25, 0.2111], ["Rh", "4c", 0.2509, 0.25, 0.7145], ["As", "4c", 0.0039, 0.25, 0.6966], ["As", "4c", 0.3202, 0.25, 0.214]], "relaxed_in": "r²SCAN", "starting_structure": "a calculated one from the Alexandria database"}, "ground_state": {"method": "r²SCAN", "program": "dft", "energy_above_hull_meV_per_atom": 52, "magnetic_order": "none"}, "notes_on_the_results": {"notes": ["The plasma frequency is 3.70 eV along c, 3.44 along b and 1.24 along a, with a root mean square of 3.01. On their own k-mesh, these sums have 0.44 states per eV and atom at the Fermi level.", "The resistivity times λ is 15.7 × 10⁻¹⁶ Ω m² along c, 19.1 along b and 124 along a, with a harmonic mean of 24.2."]}, "run_times": {"this_property": ["r²SCAN single point with band energies, 7 runs (16 atoms, 160 k-points): from 18 s (bands at 136 k-points) to 83 s (bands at 320 k-points) on 16 vCPUs, summing to 5.5 min.", "BoltzTraP2, band interpolation and Boltzmann transport, 4 runs (16 atoms, 10 bands): from 4 s (60 irreducible k-points) to 7 s (819 irreducible k-points) on 4 vCPUs (Intel Xeon), summing to 19 s.", "Together these used 89 vCPU-minutes."]}}